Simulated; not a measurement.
{"formula": "RhSi3As2", "space_group": "P1", "property": "effective masses", "method": {"name": "r²SCAN without spin–orbit coupling or phonons, as the bare bands' conductivity masses, averaged over each edge's carriers at 300 K", "program": "The DFT code and BoltzTraP2 26.3.1", "known_error": "We have no test on the edges of a gap that may lie between d levels, whose masses depend strongly on the functional."}, "notes": ["A carrier's mass is the harmonic mean over directions.", "The distance to the next band is the least at one k-point, among the states within 0.1 eV of the edge.", "Coordinates of k are in the reciprocal axes of the conventional cell."], "structure": {"cell": {"a": 5.244, "b": 5.693, "c": 7.748, "alpha": 95.5, "beta": 92.98, "gamma": 109.57}, "sites": [["Rh", "1a", 0, 0, 0], ["Rh", "1a", 0.1199, 0.2447, 0.3812], ["Si", "1a", 0.1827, 0.7357, 0.8247], ["Si", "1a", 0.3384, 0.0161, 0.2134], ["Si", "1a", 0.4621, 0.2827, 0.6188], ["Si", "1a", 0.7131, 0.6145, 0.0749], ["Si", "1a", 0.7811, 0.2516, 0.1603], ["Si", "1a", 0.8212, 0.8881, 0.4824], ["As", "1a", 0.3144, 0.3939, 0.889], ["As", "1a", 0.4284, 0.6604, 0.2974], ["As", "1a", 0.6249, 0.9789, 0.7437], ["As", "1a", 0.9144, 0.5305, 0.5597]], "relaxed_in": "r²SCAN", "starting_structure": "a calculated one from the Alexandria database"}, "values": {"electron_mass_mₑ": 0.29, "electron_masses_by_direction_mₑ": {"at 25° from [110]": 0.19, "at 5° from [011]": 0.34, "at 23° from a": 0.5}, "electron_density_of_states_mass_mₑ": 0.5, "effective_density_of_conduction_states_at_300_K_per_cm3": 8.8e+18, "conduction_bottom_at": "near k = (0.38, −0.1, 0.36)", "distance_to_the_next_conduction_band_eV": 0.48, "hole_mass_mₑ": 0.52, "hole_masses_by_direction_mₑ": {"at 22° from [111]": 0.36, "at 10° from [10−1]": 0.56, "at 18° from b": 0.84}, "hole_density_of_states_mass_mₑ": 0.85, "effective_density_of_valence_states_at_300_K_per_cm3": 2e+19, "valence_top_at": "near k = (0.35, −0.61, 0.2)", "distance_to_the_next_valence_band_eV": 0.45}, "ground_state": {"method": "r²SCAN", "program": "dft", "energy_above_hull_meV_per_atom": 77, "magnetic_order": "none"}, "notes_on_the_results": {"notes": ["The remaining notes are on the crystal's structure and ground state.", "At its size, the gap in r²SCAN is typically 20 to 40% too narrow, by our tests, and can be under half the real one."]}, "run_times": {"this_property": ["r²SCAN single point with band energies, 6 runs (12 atoms, 120 k-points): from 10 s (bands at 2 k-points) to 29 s (bands at 276 k-points) on 16 vCPUs (AMD EPYC), summing to 2.0 min.", "BoltzTraP2, band interpolation and Boltzmann transport (12 atoms, 3 bands, 619 irreducible k-points): 12 s on 4 vCPUs (AMD EPYC).", "Together these used 33 vCPU-minutes."]}}